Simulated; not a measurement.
{"formula": "HoPt2", "space_group": "Fd-3m", "property": "Bader charges", "method": {"name": "r²SCAN, with Bader's analysis of the density", "program": "our DFT code", "known_error": "In our tests on ten compounds of lanthanides with 4f in the core, our DFT code's charge on the lanthanide was 0.03 to 0.08 e higher than VASP's, and no other element's differed by more."}, "notes": ["A Bader charge is not an oxidation state: in a salt it's usually smaller, and in an alloy it also counts how the atoms share the space.", "Our own script averages the atoms' charges, and gives any maximum of the density on a bond between two like atoms of a non-metal or metalloid to those atoms.", "Electrons between the atoms, as in an electride, count as an atom's unless the density has a maximum there.", "The values leave out spin–orbit coupling.", "The remaining notes are on the crystal's structure and ground state.", "A real form can lie above another if it is made at high pressure or temperature. DFT can also misrank two forms, as r²SCAN puts rutile above anatase, and hcp Co above bcc.", "Ho is calculated as trivalent, with its 4f electrons held in the core, so their moment and levels are left out. Its PAW file is pslibrary's, regenerated with an added f projector that was set by agreement with VASP.", "The ground state's values with spin–orbit coupling are our DFT code's without it, plus the changes that VASP finds in r²SCAN, since our DFT code can't add it with our PAW files that hold 4f electrons in the core."], "structure": {"origin_choice": 2, "cell": {"a": 7.614}, "sites": [["Ho", "8a", 0.125, 0.125, 0.125], ["Pt", "16d", 0.5, 0.5, 0.5]], "relaxed_in": "r²SCAN", "starting_structure": "a measured one from the Crystallography Open Database"}, "values": {"mean_charges_e": {"Ho": 1.67, "Pt": -0.83}, "mean_basin_volumes_Å3": {"Ho": 15.4, "Pt": 19.9}}, "ground_state": {"method": "r²SCAN", "program": "our DFT code", "energy_above_hull_meV_per_atom": 61, "magnetic_order_without_4f_moments": "none"}, "notes_on_the_results": {"notes": ["The remaining notes are on the crystal's structure and ground state.", "The crystal lies 61 meV per atom above another structure of this formula, one built by analogy in space group Cmcm."]}, "run_times": {"this_property": ["Our DFT code, r²SCAN single point with Bader charges (6 atoms, 9×9×9 k-mesh): 12 s on 4 vCPUs (AMD EPYC)."]}}